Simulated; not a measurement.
{"formula": "CoV3O8", "space_group": "Iba2", "property": "electric field gradients and quadrupole couplings", "method": {"name": "r²SCAN+U (U = 2.3 eV on Co and 1 eV on V)", "program": "dft", "known_error": "In our tests on 74 crystals, none a known magnet or with a U, 83 quadrupole couplings lay typically 10% from the measured ones, but small ones can be far off, and in four salts with nearly degenerate d orbitals Fe's Mössbauer splittings were mostly 1.6 to 3 times too large."}, "notes": ["The gradients are for atoms at rest. Vzz is the tensor's principal value of largest size. A coupling is the size of eQVzz/h, for the isotope's tabulated quadrupole moment Q (Stone, IAEA, INDC(NDS)-0833, 2021). A site's number counts its element's sites in the structure's order.", "The gradients are those of the magnetic state, whose order, uneven filling of the orbitals or slight distortion can give a site a gradient or an asymmetry that the structure's symmetry forbids. Where it makes a site's atoms differ, the largest is given. An NQR line leaves out the hyperfine field of that order, which would split it.", "The remaining notes are on the crystal's structure and ground state.", "In our tests on oxides, the gap in r²SCAN with a U missed measured ones by 0.5 eV on average, and was about as often too wide as too narrow.", "r²SCAN+U can choose the wrong magnetic order, or give one to a crystal that really has none."], "caution": "Some of these results are doubtful; see the notes after them.", "values": {"sites": {"Co": {"Vzz_1e21_V_per_m2": 8.89, "asymmetry": 0.52, "isotope": "59Co", "quadrupole_coupling_size_MHz": 90.2, "highest_NQR_line_MHz": 18.8}, "V1": {"Vzz_1e21_V_per_m2": 1.88, "asymmetry": 0.78, "Vzz_axis": "towards a neighbouring O", "isotope": "51V", "quadrupole_coupling_size_MHz": 2.36, "highest_NQR_line_MHz": 0.473}, "V2": {"Vzz_1e21_V_per_m2": 2.81, "asymmetry": 0.61, "Vzz_axis": "at 33° to its shortest bond (to O)", "isotope": "51V", "quadrupole_coupling_size_MHz": 3.54, "highest_NQR_line_MHz": 0.728}, "V3": {"Vzz_1e21_V_per_m2": 2.57, "asymmetry": 0.66, "Vzz_axis": "at 77° to its shortest bond (to O)", "isotope": "51V", "quadrupole_coupling_size_MHz": 3.23, "highest_NQR_line_MHz": 0.661}, "O1": {"Vzz_1e21_V_per_m2": 1.32, "asymmetry": 0.13, "isotope": "17O", "quadrupole_coupling_size_MHz": 0.816, "highest_NQR_line_MHz": 0.244}, "O2": {"Vzz_1e21_V_per_m2": -3.97, "asymmetry": 0.43, "isotope": "17O", "quadrupole_coupling_size_MHz": 2.46, "highest_NQR_line_MHz": 0.712}, "O3": {"Vzz_1e21_V_per_m2": -2.34, "asymmetry": 0.88, "isotope": "17O", "quadrupole_coupling_size_MHz": 1.45, "highest_NQR_line_MHz": 0.39}, "O4": {"Vzz_1e21_V_per_m2": -3.35, "asymmetry": 0.82, "isotope": "17O", "quadrupole_coupling_size_MHz": 2.07, "highest_NQR_line_MHz": 0.564}, "O5": {"Vzz_1e21_V_per_m2": -2.66, "asymmetry": 0.87, "isotope": "17O", "quadrupole_coupling_size_MHz": 1.65, "highest_NQR_line_MHz": 0.445}, "O6": {"Vzz_1e21_V_per_m2": -3.11, "asymmetry": 0.72, "isotope": "17O", "quadrupole_coupling_size_MHz": 1.92, "highest_NQR_line_MHz": 0.533}, "O7": {"Vzz_1e21_V_per_m2": -3.97, "asymmetry": 0.76, "isotope": "17O", "quadrupole_coupling_size_MHz": 2.46, "highest_NQR_line_MHz": 0.677}, "O8": {"Vzz_1e21_V_per_m2": 3.67, "asymmetry": 1.0, "isotope": "17O", "quadrupole_coupling_size_MHz": 2.27, "highest_NQR_line_MHz": 0.602}}}, "structure": {"cell": {"a": 9.84, "b": 14.275, "c": 8.431}, "sites": [["Co", "8c", 0.1732, 0.1568, 0], ["V", "8c", 0.0562, 0.2978, 0.3081], ["V", "8c", 0.1594, 0.1505, 0.6186], ["V", "8c", 0.1679, 0.477, 0.8133], ["O", "8c", 0.0113, 0.1112, 0.5629], ["O", "8c", 0.0177, 0.4201, 0.3166], ["O", "8c", 0.0868, 0.2321, 0.7993], ["O", "8c", 0.146, 0.2635, 0.4711], ["O", "8c", 0.1508, 0.2729, 0.1464], ["O", "8c", 0.2209, 0.4174, 0.6606], ["O", "8c", 0.2245, 0.0807, 0.8019], ["O", "8c", 0.2256, 0.4237, 0.9758]], "relaxed_in": "r²SCAN+U (U = 2.3 eV on Co and 1 eV on V)", "starting_structure": "a calculated one from the Materials Project"}, "ground_state": {"method": "r²SCAN+U", "program": "dft", "energy_above_hull_meV_per_atom": 0, "magnetic_order": "antiferromagnetic", "kind_of_order_is_decided_in_this_method": false}, "notes_on_the_results": {"notes": ["By Löwdin's projections, V1's d orbitals hold 3.21 electrons, and dxy + dx²−y² − (dxz + dyz)/2 − dz² is +0.04, with z along the axis of Vzz; V2's d orbitals hold 3.20 electrons, and dxy + dx²−y² − (dxz + dyz)/2 − dz² is +0.21, with z along the axis of Vzz; V3's d orbitals hold 3.20 electrons, and dxy + dx²−y² − (dxz + dyz)/2 − dz² is +0.12, with z along the axis of Vzz. These counts move charge from anions to cations, so they compare only between sites with like neighbours, and to about 0.03 electron. A positive imbalance makes Vzz more positive, but uneven p orbitals, which aren't counted, often outweigh it.", "Where the asymmetry is near 1, Vzz's sign and axis say little.", "The remaining notes are on the crystal's structure and ground state.", "The magnetic order is undecided, since the lowest states are too close to rank with confidence.", "The gap depends on the order: in r²SCAN+U and on the same k-points, another state, with a net moment of 4.0 μB per formula unit, has a gap that is 0.11 eV narrower.", "The electrons with a U may settle in several states, and this is the lowest that a search found in this cell."]}, "run_times": {"this_property": ["r²SCAN+U single point with electric field gradients (48 atoms, 72 k-points, spin-polarised): 4.5 min on 16 vCPUs (Intel Xeon).", "r²SCAN+U single point (48 atoms, 72 k-points, spin-polarised): 5.5 min on 16 vCPUs (Intel Xeon).", "Together these used 2.7 vCPU-hours."]}}